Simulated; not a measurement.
{"formula": "Sr10Mg5WMo4O30", "space_group": "P-1", "property": "orbital make-up of the electronic states", "method": {"name": "r²SCAN, with Löwdin's projections of the states", "program": "our DFT code", "known_error": "In our tests on 61 crystals, our DFT code and VASP agreed within 0.05 eV on a centre and 1 point on a share nine times in ten, but another choice of orbitals often changes a share by 10 to 60% of itself, and typically moves a centre by 0.1 eV, or by 0.3 for an early metal's d and 0.7 for a metal's p."}, "notes": ["Our DFT code projects the states on free atoms' orbitals, made orthogonal by Löwdin's method, and our own script averages over energy, so counts and shares are approximate.", "A shell's centre is the mean energy of the middle 80% of its filled states, over all its element's atoms, and its marks are the means around their 10% and 90% points. Its count includes its share of the bonds, so a formally empty shell has one too.", "What a shell has below the lowest energy that is counted, as in the 2s bands of N, O and F, is left out, so its count can be short.", "Energies are from the valence-band top, and states are counted down to −12 eV. A shell may have gaps between its marks, so its centre is a mean and needn't be a level. Weight in a distant band can pull a mark far out, and the centre too.", "The shares of the highest filled and the lowest empty state are means over any states that are degenerate with them. Those within 0.3 eV can differ, since a flatter band nearby can outweigh that state.", "The rest of the states lies in shells that aren't named, such as most elements' outer s, or in no orbital, as between the atoms. Most metals' empty p shells aren't projected on, so their neighbours' counts and shares take in part of that weight.", "The empty d shell of Sr is projected on for the shares, and not for the counts.", "The d shell of Sr is wide enough to take in part of the neighbours' states, so its weight in the filled states can be too high.", "These states are calculated without spin–orbit coupling, which would split W 5d.", "The remaining notes are on the crystal's structure and ground state.", "The gap in r²SCAN is typically 20 to 30% too narrow, by our tests."], "values": {"filled_shells": {"W 5d": {"electrons_per_atom": 3.1, "centre_eV": -4.19, "lower_mark_eV": -4.9, "upper_mark_eV": -3.4}, "Mo 4d": {"electrons_per_atom": 3.3, "centre_eV": -4.2, "lower_mark_eV": -4.9, "upper_mark_eV": -3.4}, "O 2p": {"electrons_per_atom": 5.1, "centre_eV": -2.03, "lower_mark_eV": -4.4, "upper_mark_eV": -0.4}}, "shares_within_0.3_eV_of_the_valence_band_top_percent": {"O 2p": 97, "Sr 4d": 2, "the rest": 1}, "shares_within_0.3_eV_of_the_conduction_band_bottom_percent": {"Mo 4d": 61, "O 2p": 26, "Sr 4d": 7, "W 5d": 1, "the rest": 5}, "shares_of_the_highest_filled_state_percent": {"O 2p": 98, "Sr 4d": 2, "the rest": 1}, "shares_of_the_lowest_empty_state_percent": {"Mo 4d": 66, "O 2p": 19, "Sr 4d": 9, "W 5d": 1, "the rest": 5}}, "structure": {"cell": {"a": 5.561, "b": 5.596, "c": 23.002, "alpha": 89.49, "beta": 83.06, "gamma": 60.21}, "sites": [["Sr", "2i", 0.1001, 0.95, 0.8501], ["Sr", "2i", 0.1004, 0.4498, 0.3493], ["Sr", "2i", 0.3001, 0.35, 0.05], ["Sr", "2i", 0.2995, 0.8501, 0.5506], ["Sr", "2i", 0.5001, 0.7499, 0.2499], ["Mg", "1a", 0, 0, 0], ["Mg", "2i", 0.2, 0.4, 0.1998], ["Mg", "2i", 0.4004, 0.7999, 0.4002], ["W", "1g", 0, 0.5, 0.5], ["Mo", "2i", 0.1999, 0.9001, 0.7001], ["Mo", "2i", 0.4, 0.3, 0.9001], ["O", "2i", -0.0081, 0.7624, 0.2517], ["O", "2i", 0.0351, 0.2226, 0.2585], ["O", "2i", 0.0617, 0.9339, 0.3549], ["O", "2i", 0.139, 0.4662, 0.845], ["O", "2i", 0.1646, 0.1776, 0.9413], ["O", "2i", 0.2084, 0.6374, 0.9482], ["O", "2i", 0.1935, 0.1623, 0.4517], ["O", "2i", 0.2359, 0.6234, 0.4591], ["O", "2i", 0.2596, 0.3344, 0.5556], ["O", "2i", 0.3389, 0.8663, 0.0449], ["O", "2i", 0.3646, 0.5776, 0.1411], ["O", "2i", 0.4084, 0.0374, 0.1481], ["O", "2i", 0.3918, 0.5629, 0.6519], ["O", "2i", 0.4347, 0.0231, 0.659], ["O", "2i", 0.4613, 0.7339, 0.7552]], "relaxed_in": "r²SCAN", "starting_structure": "a calculated one from the Materials Project"}, "ground_state": {"method": "r²SCAN", "program": "our DFT code", "energy_above_hull_meV_per_atom": 0, "magnetic_order": "none"}, "run_times": {"this_property": ["Our DFT code, r²SCAN single point with density of states, 2 runs (50 atoms, 90 k-points, 432-point k-mesh for the density of states): 20 to 21 min each on 16 vCPUs (AMD EPYC).", "Of these, the runs added for the analysis of the shells (methods run: r²SCAN) used 5.6 vCPU-hours.", "Of these, the runs added for the analysis of the band edges (methods run: r²SCAN) used 5.4 vCPU-hours.", "A calculation may also rest on runs that weren't added for it."]}}